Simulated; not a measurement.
{"formula": "SrCoZnGe2", "space_group": "I-4m2", "property": "magnetocrystalline anisotropy and orbital moments", "method": {"name": "r²SCAN with spin–orbit coupling, in the projected form, by second variation, summed by tetrahedra", "program": "dft", "known_error": "On 20 ferromagnetic metals in our tests, given their measured structures and orders, it had the measured easy direction for 16 and the anisotropy constant within a factor of two for 10, but another order can reverse its sign. r²SCAN has no unique form for spins that can tilt. On 60 random magnets with small cells, in the DFT code but with smearing, older PAW data and coarser k-meshes, the spin–orbit part in its multicollinear form, which we trust less, differed from the projected form's by a median of 21%, and had the other sign for 6. In the projected form, second variation came within 10% of self-consistent runs for 56 of the 58 of those that had both."}, "notes": ["In the calculated order, spins are opposed in all of the Co–Co pairs at 4.19 Å and in none at 5.93 Å. The real crystal's pattern can be another.", "The anisotropy is for 0 K, and includes the dipolar energy. We haven't tested the orbital moments against measurements.", "The remaining notes are on the crystal's structure and ground state.", "r²SCAN puts the magnetic metals Cr, Fe and Co too low in energy beside many of their compounds, so one that has been made can seem unstable, most of all where that element is among its competing phases.", "r²SCAN can give a metal moments that are too large, or that the real one lacks, and can choose the wrong order."], "caution": "The crystal's structure or ground state is in some doubt; see the notes after the results.", "values": {"anisotropy_constant_MJ_per_m3": 0.23, "anisotropy_energy_meV_per_magnetic_atom": 0.14, "easy_axis": "c", "hard_axis": "[110]", "direction_is_clear_of_the_k_point_error": true, "orbital_moments_μB": {"spins along c": {"Co": 0.105}, "spins along [1 −1 0]": {"Co": 0.088}}}, "structure": {"cell": {"a": 4.194, "c": 10.769}, "sites": [["Sr", "2a", 0, 0, 0], ["Co", "2c", 0, 0.5, 0.25], ["Zn", "2d", 0, 0.5, 0.75], ["Ge", "4e", 0, 0, 0.3761]], "relaxed_in": "r²SCAN", "starting_structure": "a calculated one from the Open Quantum Materials Database"}, "ground_state": {"method": "r²SCAN", "program": "dft", "energy_above_hull_meV_per_atom": 66, "magnetic_order": "antiferromagnetic"}, "notes_on_the_results": {"notes": ["Spin–orbit coupling is added to the collinear state by second variation. In r²SCAN the spin moments within atomic spheres are Co ±1.72 μB.", "The easiest direction is c. Spins along [1 −1 0] cost 0.137 meV per magnetic atom more, and along [110], the hardest, 0.314. The barrier between the first two is K = 0.232 MJ/m³, to within about 0.018 from the k-points and how they are summed. The order has less symmetry than the crystal, and this is for the domain whose spins are reversed by the shortest step along [1 −1 1] and kept by that along [111].", "In meV per magnetic atom, the energy along [1 −1 0] less that along c is made of +0.123 from spin–orbit coupling in second variation with smearing, +0.011 from removing the smearing and +0.003 from the dipolar fields between the atoms (without a sample's shape). Half the change in each element's spin–orbit energy is Sr +0.007, Co −0.003, Zn −0.002, Ge +0.123. That splits what two elements cause together equally between them, and would add up to the first part if second order were exact.", "Orbital moments are means over a site's atoms, projected on orthogonalised (Löwdin) atomic orbitals, in second variation, and positive where parallel to the atom's spin.", "The dipolar part is summed over the spin density of the run without spin–orbit coupling. It leaves out each atom's field on itself, taking an atom to be all the points that lie nearest to it. With touching spheres as the atoms, it would be +0.002 meV per magnetic atom, in place of +0.003.", "In its projected form, r²SCAN sees the spin density only along the direction that is being tested, so a tilt of the spins away from that direction has no exchange field.", "The finest k-mesh has 2,400 points. The directions' energies are summed on it by tetrahedra, which have no smearing but converge more slowly with the k-mesh. The density, the spin and orbital moments and the elements' shares have a Gaussian smearing of 0.1 eV. The PAW data and the cutoff, of 561 eV, are the defaults of the DFT code.", "The remaining notes are on the crystal's structure and ground state.", "In its magnetic order, a distortion strains the crystal by up to 0.2%, which is averaged out in the structure that is given."]}, "run_times": {"this_property": ["r²SCAN single point (10 atoms, 300 k-points, spin-polarised): 48 s on 4 vCPUs (Intel Xeon).", "NumPy and SciPy, dipolar sum over the spin density: 3 s on 4 vCPUs (Intel Xeon).", "r²SCAN single point with force-theorem magnetic anisotropy, continued from the converged state (10 atoms, 300 k-points, 2,400-point k-mesh for the non-self-consistent bands, spin-polarised): 7.0 min on 4 vCPUs (Intel Xeon).", "Together these used 31 vCPU-minutes."]}}